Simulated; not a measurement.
{"title": "On bare bixbyite In₂O₃(111), SiCl₄ converts the oxide: one In atom leaves with Cl ligands, and the rest of the reagent stays", "sort": "conversion", "process": "A model of a step in thermal atomic layer etching. Materials and reagents are varied systematically, so this pair needn't be a known or workable etch.", "surface": "bare bixbyite In₂O₃(111). The reacting atom is one of the top In atoms, chosen for its low coordination. It starts with 5 O as neighbours.", "notation": "Each energy is that of its equation's right side less the left, so it's negative where energy is released. What isn't in square brackets is a gas.", "series": [{"series": "On oxides, SiCl₄ converts the oxide: a metal atom leaves with Cl ligands, and the rest of the reagent stays", "what_changes": "the surface", "here": "bare bixbyite In₂O₃(111)"}, {"series": "On the (111) face of a bixbyite oxide, SiCl₄ converts the oxide: a metal atom leaves with Cl ligands, and the rest of the reagent stays", "what_changes": "the compound", "here": "In₂O₃"}, {"series": "On bare bixbyite In₂O₃(111), a reagent converts the oxide: one In atom leaves with Cl ligands, and the rest of the reagent stays", "what_changes": "the reagent", "here": "SiCl₄"}, {"series": "On bare bixbyite In₂O₃(111), MCl₄ converts the oxide: one In atom leaves with Cl ligands, and the rest of the reagent stays", "what_changes": "the central atom M", "here": "Si"}], "method": {"slab": "The slab was cut from the bulk crystal, with 3 trilayers, of which the lowest is held. Its back is bare and relaxed. For this record DFT relaxed all but the 40 held atoms of the slab's 120 (In₄₈O₇₂), in a periodic cell of 14.32 by 14.32 Å at 120° (1.78 nm²) that is 27.5 Å high.", "dft": "Plane-wave PAW DFT in our DFT code, with a cutoff of 570 eV (around which the plane waves fade out), the Γ point alone, Gaussian smearing of 0.02 eV and a dipole correction. Each gas is one molecule in a box, at the same cutoff. Structures were converged on r²SCAN+rVV10's own forces, to 0.03 eV/Å unless a doubt says otherwise, by our optimiser, in which a learned potential only chooses the next point. Each energy is then a single point with a search for lower electronic states, magnetic ones included. The values in HSE06-D3(BJ), rev-vdW-DF2, RPBE and ωB97M-V are such single points on r²SCAN+rVV10's structures, and not those methods' own minima or saddles. RPBE has no dispersion term, so can put a state that dispersion binds, as it does a large adsorbed molecule, far too high.", "search": "Each changed surface was searched with the potential PET-MAD-S 1.6, learned from r²SCAN without spin, with D3(BJ) added, in 432 relaxations from random starts, short hot dynamics, ligands placed anew and hops of anions. Only forms in which every ligand is whole and bonded to some metal atom or the new centre, and no other metal atom has moved by over 1.6 Å, were counted. Those counts include a deeper search, from new starts and with more moves of anions, for the surface with 1 Si in place of its In atom, and 1 Cl adsorbed. Molecules' shapes and spins were searched with the learned potential OrbMol-v2. DFT relaxed the lowest one or few of each, and its own lowest is given. A lower form may exist."}, "known_errors": ["This sort of step hasn't been checked against measurements on surfaces.", "A search with twice the effort and another seed led DFT to a form of one of the changed surfaces over 0.1 eV lower in 11 of 46 repeated cases (by up to 1.33 eV). Those repeats were made without any deeper search. On halides, slabs with 1.5 to 2.1 times the atoms changed 12 cases' energies by 0.076 eV on average (2.1% of their mean size), and by at most 0.22. VASP, on the same structures and where it found the same total moments, changed 26 cases' energies by 0.035 eV on average (1.3% of their mean size), and by at most 0.18. A finer k-mesh changed 24 cases' energies by 0.007 eV on average (0.2% of their mean size), and by at most 0.08.", "With two or more ligands on the atom, one search alone can miss a far lower form. ", "Molecules and crystals passed our check of the changes between like cases, against measured or tabulated enthalpies, which include the vibrations that these energies lack. r²SCAN+rVV10's mean errors, with their shares of the enthalpies' mean size, were 0.17 eV (5%) for 19 sublimations of halides, 0.10 eV (9%) for 13 gaseous dimers and adducts, 0.31 eV (33%) for 9 gas reactions that each exchange two to four F for Cl (half of it from InF₃ alone) and 0.33 eV (35%) for 4 reactions that form gaseous acetylacetonates. In the first two groups its values mostly lie above the enthalpies. On r²SCAN+rVV10's structures the four shares were 4, 8, 50 and 52% in HSE06-D3(BJ); 11, 10, 39 and 46% in rev-vdW-DF2; 43, 42, 41 and 53% in RPBE; 4, 5, 35 and 24% in ωB97M-V.", "Energies are electronic ones, extrapolated to no smearing, with no zero-point, thermal or entropy terms and no spin–orbit coupling. They hold for this slab and coverage, and the slab's size wasn't varied for this case.", "These are differences between minima. No barrier was calculated, nor any decomposition of the ligands, and each gas is the one written molecule, though some would condense or form larger ones.", "A conversion counts from the free reagent and the bare surface, so it includes the binding of all that stays. The merely adsorbed reagent may lie far lower, so a negative value doesn't show that the oxide is etched."], "values": [{"quantity": "energy of the conversion", "definition": "[the starting surface] + SiCl₄ → [the surface with 1 Si in place of its In atom, and 1 Cl adsorbed] + InCl₃", "eV": {"r²SCAN+rVV10": -1.85, "HSE06-D3(BJ)": -1.97, "rev-vdW-DF2": -1.85, "RPBE": -1.76, "ωB97M-V": -2.1}, "agreement": "The 4 methods with dispersion agree on the sign, and span 0.25 eV, or 14% of r²SCAN+rVV10's value. RPBE, without dispersion, has the same sign as r²SCAN+rVV10."}], "states": {"about": "All of these are r²SCAN+rVV10's, unless a key names another method. An atom's number is its place in the cell, and a bonded neighbour is any atom within about 1.3 times the sum of the covalent radii. A slab's gap and edges are those of the whole thin slab at its k-points, surface states and underside included, so they aren't the material's own. Where a molecule has no bound empty level, its LUMO is a state of its box. The dipole is the whole cell's, and is positive where its positive end is on top. Numbers differ from state to state. Positions are those of the reacting atom, its ligands and their bonded neighbours, or of the atoms around a vacancy, with the vacuum along +z.", "each": [{"state": "the starting surface", "formula": "In₄₈O₇₂", "bonded_neighbours_Å": {"In107": "O116 2.10, O78 2.13, O109 2.13, O110 2.15, O89 2.30"}, "bonds_that_tie_it_to_the_surface_Å": {"In107": [2.1, 2.13, 2.13, 2.15, 2.3]}, "bader_charges_e": {"In107": 1.91}, "gap_eV": {"r²SCAN+rVV10": 1.42, "HSE06-D3(BJ)": 2.39}, "band_edges_from_the_vacuum_eV": {"r²SCAN+rVV10": {"highest_filled": -6.51, "lowest_empty": -5.09}, "HSE06-D3(BJ)": {"highest_filled": -7.19, "lowest_empty": -4.8}}, "dipole_e_Å": 0.0, "positions_Å": "O78 5.51 3.12 10.99; O89 3.23 4.23 12.35; In107 5.17 3.21 13.09; O109 6.97 2.15 13.48; O110 5.53 5.29 13.48; O116 3.66 1.83 13.58"}, {"state": "SiCl₄", "formula": "SiCl₄", "bonded_neighbours_Å": {"Si1": "Cl3 2.02, Cl2 2.02, Cl5 2.02, Cl4 2.02"}, "bader_charges_e": {"Si1": 3.03, "Cl5": -0.76}}, {"state": "the surface with 1 Si in place of its In atom, and 1 Cl adsorbed", "formula": "In₄₇SiO₇₂Cl", "other_starts_relaxed_by_dft_lie_higher_by_eV": [0.0, 0.1, 0.28], "bonded_neighbours_Å": {"Si120": "O115 1.64, O109 1.68, O108 1.70, O78 1.70"}, "bonds_that_tie_it_to_the_surface_Å": {"Si120": [1.64, 1.68, 1.7, 1.7]}, "ligands'_bonds_to_metal_atoms_Å": ["Cl: Cl121–In102 2.60, Cl121–In105 2.68"], "bader_charges_e": {"Si120": 3.28, "Cl121": -0.65}, "gap_eV": {"r²SCAN+rVV10": 1.32, "HSE06-D3(BJ)": 2.3}, "band_edges_from_the_vacuum_eV": {"r²SCAN+rVV10": {"highest_filled": -6.61, "lowest_empty": -5.29}, "HSE06-D3(BJ)": {"highest_filled": -7.31, "lowest_empty": -5.02}}, "dipole_e_Å": -0.23, "positions_Å": "O78 5.57 3.09 11.11; In102 3.47 6.07 12.91; In105 1.86 2.91 13.08; O108 6.86 2.26 13.26; O109 5.59 4.70 13.25; O115 4.20 2.11 13.24; Si120 5.45 3.08 12.81; Cl121 2.20 4.89 14.85"}, {"state": "InCl₃", "formula": "InCl₃", "bonded_neighbours_Å": {"In1": "Cl2 2.30, Cl3 2.30, Cl4 2.30"}, "bader_charges_e": {"In1": 1.62, "Cl2": -0.54, "Cl3": -0.54, "Cl4": -0.54}, "homo_lumo_gap_eV": {"r²SCAN+rVV10": 4.79, "HSE06-D3(BJ)": 5.73}, "positions_Å": "In1 7.91 8.01 7.95; Cl2 7.73 6.33 9.51; Cl3 6.33 9.67 7.86; Cl4 9.68 8.03 6.49"}]}, "run_times": ["r²SCAN+rVV10 relaxation in our DFT code, with the learned potential PET-MAD choosing the steps, 5 runs (120 to 121 atoms): 43 to 203 s each on 16 vCPUs (AMD EPYC).", "r²SCAN+rVV10 single point in our DFT code, with a search for lower electronic states, 5 runs (120 to 121 atoms): 70 to 182 s each on 16 vCPUs (AMD EPYC).", "search for low forms with the learned potential PET-MAD and D3(BJ), 2 runs (121 to 122 atoms): 1,227 to 1,758 s each on 16 vCPUs (AMD EPYC).", "search for low forms with the learned potential PET-MAD and D3(BJ), 3 runs (120 to 122 atoms): 1,445 to 2,192 s each on 32 vCPUs (AMD EPYC).", "rev-vdW-DF2 single point in our DFT code, with a search for lower electronic states, 2 runs (120 to 121 atoms): 56 to 84 s each on 16 vCPUs (AMD EPYC).", "RPBE single point in our DFT code, with a search for lower electronic states, 2 runs (120 to 121 atoms): 35 to 69 s each on 16 vCPUs (AMD EPYC).", "HSE06-D3(BJ) single point in our DFT code, with a search for lower electronic states (120 atoms): 15 s on one H100.", "ωB97M-V single point in our DFT code, with a search for lower electronic states, 2 runs (120 to 121 atoms): 31 to 39 s each on one H200.", "search for a molecule's low forms with the learned potential OrbMol-v2, 2 runs (4 to 5 atoms): 12 to 13 s each on 8 vCPUs (AMD EPYC).", "r²SCAN+rVV10 relaxation of a molecule in our DFT code, with the learned potential OrbMol-v2 choosing the steps, 2 runs (4 to 5 atoms): 16 to 17 s each on 16 vCPUs (AMD EPYC).", "r²SCAN+rVV10 single point of a molecule in our DFT code, with a search for lower electronic states, 2 runs (4 to 5 atoms): 28 to 31 s each on 8 vCPUs (AMD EPYC).", "rev-vdW-DF2 single point of a molecule in our DFT code, with a search for lower electronic states, 2 runs (4 to 5 atoms): 20 to 21 s each on 8 vCPUs (AMD EPYC).", "RPBE single point of a molecule in our DFT code, with a search for lower electronic states, 2 runs (4 to 5 atoms): 10 s each on 8 vCPUs (AMD EPYC).", "HSE06-D3(BJ) single point of a molecule in our DFT code, with a search for lower electronic states, 2 runs (4 to 5 atoms): 25 to 27 s each on 8 vCPUs (AMD EPYC).", "ωB97M-V single point of a molecule in our DFT code, with a search for lower electronic states, 2 runs (4 to 5 atoms): 55 to 87 s each on 8 vCPUs (AMD EPYC).", "HSE06-D3(BJ) single point in our DFT code, with a search for lower electronic states (121 atoms): 22 s on one H200."]}